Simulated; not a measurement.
{"formula": "C16H11N4O3Re", "space_group": "P-1", "property": "band gap", "method": {"name": "HSE06, without phonons or spin–orbit coupling, but for the values that name the coupling", "program": "dft", "known_error": ""}, "notes": ["The change that spin–orbit coupling makes to the gap is from HSE06 made self-consistent with it.", "Coordinates of k are in the reciprocal axes of the conventional cell."], "values": {"band_gap_eV": 2.67, "gap_type": "direct", "valence_top_at": "zone-boundary point k = (0, 0.5, −0.5)", "conduction_bottom_at": "zone-boundary point k = (0, 0.5, −0.5)", "least_direct_gap_eV": 2.67, "band_gap_with_spin_orbit_eV": 2.66, "least_direct_gap_with_spin_orbit_eV": 2.66}, "structure": {"cell": {"a": 7.726, "b": 7.76, "c": 12.419, "alpha": 90.67, "beta": 100.36, "gamma": 92.07}, "sites": [["Re", "2i", 0.0945, 0.3161, 0.3423], ["C", "2i", 0.02, 0.779, 0.5454], ["C", "2i", 0.0266, 1, 0.1915], ["C", "2i", 0.0579, 0.117, 0.8884], ["C", "2i", 0.0632, 0.4989, 0.6804], ["C", "2i", 0.1477, 0.4485, 0.1094], ["C", "2i", 0.2068, 0.8163, 0.8458], ["C", "2i", 0.2055, 0.9802, 0.2522], ["C", "2i", 0.2193, 0.0782, 0.9502], ["C", "2i", 0.2437, 0.455, 0.4519], ["C", "2i", 0.2929, 0.9232, 0.9298], ["C", "2i", 0.3135, 0.8515, 0.2274], ["C", "2i", 0.4013, 0.43, 0.2147], ["C", "2i", 0.4244, 0.4861, 0.1134], ["C", "2i", 0.4325, 0.1, 0.3826], ["C", "2i", 0.4527, 0.023, 0.6395], ["C", "2i", 0.4867, 0.8503, 0.2818], ["O", "2i", 0.0886, 0.8343, 0.4769], ["O", "2i", 0.1584, 0.3872, 0.7012], ["O", "2i", 0.3312, 0.5395, 0.5194], ["N", "2i", 0.051, 0.8532, 0.7857], ["N", "2i", 0.2239, 0.406, 0.2119], ["N", "2i", 0.2629, 0.4979, 0.0465], ["N", "2i", 0.2652, 0.1028, 0.3301], ["H", "2i", 0.0026, 0.7636, 0.0964], ["H", "2i", 0.0062, 0.4423, 0.0824], ["H", "2i", 0.2624, 0.6963, 0.8268], ["H", "2i", 0.2835, 0.1686, 1.0135], ["H", "2i", 0.2649, 0.755, 0.1646], ["H", "2i", 0.3184, 0.0183, 0.5951], ["H", "2i", 0.4146, 0.8815, 0.9779], ["H", "2i", 0.4276, 0.2478, 0.7378], ["H", "2i", 0.4537, 0.4804, 0.914], ["H", "2i", 0.475, 0.2014, 0.4432], ["H", "2i", 0.4965, 0.4109, 0.2882]], "relaxed_in": "r²SCAN+rVV10", "starting_structure": "a measured one from the Crystallography Open Database"}, "ground_state": {"method": "r²SCAN+rVV10", "program": "dft", "energy_above_hull_meV_per_atom": 215, "band_gap_eV": 1.95, "band_gap_with_spin_orbit_eV": 1.94, "magnetic_order": "none"}, "run_times": {"this_property": ["HSE06 single point with band energies, 2 runs (70 atoms): 31 s (8 k-points, bands at 1 k-point) and 61 s (12 k-points, bands at 6 k-points) on 32 vCPUs (Intel Xeon).", "HSE06+SOC single point with band energies (70 atoms, 8 k-points, bands at 1 k-point): 2.6 min on 32 vCPUs (Intel Xeon).", "Together these used 2.2 vCPU-hours."]}}